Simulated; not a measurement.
{"material": "amorphous SiO₂/largely crystalline HfO₂ with an oxide layer of Mg, at 10.9×10¹⁴ cations/cm²", "family": "thinner and thicker dipole layers between amorphous silica and largely crystalline hafnia", "design": {"dopant": "Mg", "codopant": null, "share": 50, "cations": 12}, "added_cations_1e14_per_cm2": {"Mg": 10.88}, "method": "Learned potentials made this structure. NEP89 quenched the two films, and PET-MAD relaxed them, and then, with every mass set to 25 u, melted the middle of the stack at 5000 K, held it at 3200 K for 4.5 ps, cooled it to 1400 K in 9 ps and then to 100 K, and relaxed it. r²SCAN at 500 eV (PAW, Γ point, dipole correction) then relaxed it for up to 12 steps, towards 0.12 eV/Å. Atoms tagged 0 stayed where the potentials put them, and those tagged 2 moved as one body. The undoped stacks' and crystalline oxides' values were calculated beforehand in the DFT code, with the same PAW files. A threshold shift is the vacuum step of a blank, which is the same stack with a layer of HfO₂, less this stack's. The blank's layer has as many cations as this one. What HSE06 adds to the blank is taken from a blank with eight. No cell was tested for whether bonds still join the silica to the hafnia.", "check_against_measurements": "At this dose the method failed its check. With La, Al and Y, mean shifts from the blank were 0.37 V off, where predicting no shift gives 0.29, though the three came out in the measured order. From the stack with no layer, which wasn't the check's zero, they were 0.20 V off. The measured values were interpolated or scaled from other doses, and the other elements and quantities are unchecked at this one. Measured with Mg alone, in other stacks: −0.2 V (Ritzenthaler et al., ICICDT 2015) and −0.5 V (Sato et al., VLSI Symposium 2008), both at unknown doses.", "limits": "There is no silicon channel, gate metal or fixed charge, and the layer was put at the interface by hand. The potentials have no explicit long-range electrostatics. PET-MAD's energies favour large dipoles more than r²SCAN's do, so it probably exaggerates differences between layers. The slab's free faces can set its gap. The melt's height is fixed by an assumed volume for each oxide, which the added thickness mostly repeats.", "note": "This is one small glass. Its step scatters from glass to glass by 0.6 to 1.2 V, depending on the layer, so only the mean of many is a prediction. A state's shares are as the DFT code divides it among the atoms, and another division would give other shares.", "zero_of_the_shifts": "The blank only adds HfO₂ to HfO₂, which should shift nothing, yet its vacuum step lies 0.41 ± 0.05 V from that of the stack with no layer, for an unknown cause. So the zero of these shifts is unsure by about that much, and those from the blank were mostly more negative than the measured ones.", "threshold_shift_of_all_cells_V": {"mean": -0.498, "standard_error": 0.091, "cells": 128, "mean_from_the_stack_with_no_layer": -0.088}, "r2SCAN": {"vacuum_step_hafnia_less_silica_eV": 0.104, "slab_gap_eV": 3.637, "highest_filled_state_shares": {"Si": 0.0, "O": 0.95, "Hf": 0.04, "Mg": 0.0}, "lowest_empty_state_shares": {"Si": 0.17, "O": 0.64, "Hf": 0.02, "Mg": 0.17}, "threshold_shift_V": -2.097, "largest_force_left_eV_per_angstrom": 0.114, "dopants": {"Mg": {"effective_coordination_number": 4.11, "oxygen_bond_angstrom": 2.011, "share_of_its_oxygens_on_Si": 0.57, "share_of_its_oxygens_on_Hf": 0.51}}, "Si_O_Si_bridges": 38, "oxygens_on_one_Si": 20, "O_O_bonds": 0}, "structure_from_the_learned_potentials": {"cell_angstrom": [10.5, 10.5, 29.0], "elements": "Si Si Si O O Si O Si O O O O O Si O Si O Si O O O Si O O Si O O O O O Si Si Si O Si Si O Si O O O O Si O Si O O O O O Si Si O O O Si Si O O O Si O O Si O O O O O O O O O O Hf O Hf Hf Hf O O Hf O O O O O O Hf Hf O Hf Hf O O Hf Hf O O Hf Hf Hf O O O Hf O Hf O Hf Hf O O O O O Hf O O Hf O O O O O O O O O O Hf O O O O O Hf O O Hf O O O Hf Mg O O O Mg O Mg O O O Mg Mg Mg Mg Mg Mg O Mg Mg O O O Mg O", "tags": "011111111000010101011101111100100011001111100111110000000001000010010111211122221121122112212122121221212111221211121122111121211211222121222221111111111111111111111111", "positions_angstrom": [[6.223, 4.49, 6.636], [6.064, 4.255, 9.756], [8.125, 1.526, 13.458], [2.32, 1.969, 10.722], [5.813, 6.859, 14.647], [9.002, 6.594, 12.911], [1.128, 4.745, 9.446], [8.78, 3.99, 11.382], [9.619, 5.387, 11.827], [4.187, 0.811, 5.986], [7.568, 8.087, 6.088], [6.368, 3.982, 8.164], [7.666, 4.291, 5.888], [5.12, 7.873, 13.58], [9.73, 7.758, 7.569], [3.199, 0.794, 11.434], [4.166, 2.169, 8.18], [7.452, 9.247, 12.118], [9.373, 4.705, 7.823], [8.418, 2.836, 12.476], [2.404, 9.88, 11.384], [2.851, 7.144, 16.561], [4.89, 8.663, 6.441], [0.979, 2.404, 15.657], [7.02, 5.732, 14.899], [5.278, 5.631, 10.168], [7.477, 4.383, 10.56], [6.714, 9.388, 10.696], [3.679, 10.112, 8.279], [10.27, 10.38, 7.296], [6.94, 9.436, 9.087], [9.988, 9.17, 8.31], [6.169, 7.696, 6.896], [6.127, 0.39, 8.461], [4.442, 5.631, 11.596], [0.561, 1.526, 14.318], [9.416, 6.224, 5.539], [9.2, 7.764, 6.034], [9.737, 3.232, 10.229], [4.868, 4.547, 12.741], [3.904, 8.774, 14.103], [8.385, 7.92, 12.169], [1.011, 9.272, 10.642], [8.571, 9.499, 8.987], [10.389, 3.931, 8.835], [2.914, 5.3, 11.22], [8.127, 0.154, 12.58], [5.113, 3.142, 10.434], [0.863, 7.839, 11.361], [7.812, 3.01, 16.576], [9.216, 4.729, 6.193], [3.746, 9.859, 6.659], [6.428, 7.874, 8.52], [5.076, 3.48, 6.031], [2.205, 9.547, 6.119], [0.645, 10.102, 5.963], [0.906, 2.618, 6.294], [0.977, 9.071, 8.93], [0.717, 1.18, 5.491], [1.441, 0.182, 14.608], [3.995, 2.358, 6.56], [5.842, 6.102, 6.598], [2.51, 2.918, 6.168], [4.596, 0.791, 8.942], [4.531, 0.617, 10.511], [0.59, 2.769, 7.914], [10.373, 3.712, 5.617], [10.413, 10.393, 10.897], [10.183, 8.895, 5.268], [6.225, 9.082, 13.237], [3.935, 1.196, 12.834], [0.677, 2.229, 12.924], [9.661, 4.684, 21.91], [6.229, 1.059, 17.892], [7.818, 4.604, 17.984], [3.446, 5.819, 15.821], [0.912, 0.55, 22.203], [6.16, 8.458, 23.3], [2.656, 3.211, 23.302], [6.16, 9.932, 21.911], [4.315, 3.346, 19.882], [5.889, 2.397, 16.175], [6.16, 1.959, 21.717], [0.877, 0.813, 20.053], [4.381, 8.637, 19.612], [4.408, 1.915, 23.675], [0.91, 1.92, 23.675], [4.437, 0.788, 19.887], [6.104, 2.184, 19.609], [9.66, 3.213, 23.302], [2.662, 9.934, 21.916], [9.669, 7.463, 19.535], [6.157, 3.21, 23.302], [6.583, 1.706, 14.027], [0.91, 7.168, 23.676], [9.663, 8.462, 23.304], [4.651, 10.026, 18.001], [2.661, 1.962, 21.717], [9.578, 0.773, 17.994], [4.41, 0.548, 22.202], [4.408, 5.796, 22.195], [9.63, 2.082, 19.62], [6.163, 7.208, 21.713], [4.312, 6.08, 20.097], [7.906, 1.915, 23.673], [10.104, 6.836, 16.218], [5.74, 3.54, 17.869], [2.598, 2.052, 19.547], [7.911, 7.165, 23.669], [0.91, 5.801, 22.199], [6.344, 7.516, 19.525], [0.906, 4.362, 23.729], [9.793, 3.469, 18.062], [0.942, 3.268, 19.899], [3.912, 3.04, 15.518], [4.409, 4.356, 23.723], [0.808, 4.752, 18.525], [0.916, 6.066, 20.07], [9.666, 1.964, 21.718], [2.661, 8.46, 23.302], [7.758, 5.689, 13.445], [7.911, 6.132, 20.057], [1.548, 7.673, 15.718], [7.86, 0.903, 20.092], [7.908, 4.357, 23.724], [8.108, 6.03, 16.051], [9.663, 9.934, 21.915], [8.097, 8.634, 19.712], [2.594, 3.71, 17.985], [6.159, 4.682, 21.91], [2.698, 7.61, 19.746], [0.74, 5.211, 16.457], [4.412, 7.163, 23.669], [2.659, 7.211, 21.715], [9.671, 7.214, 21.716], [2.563, 0.693, 17.922], [7.909, 5.796, 22.198], [1.016, 8.605, 19.589], [2.657, 4.684, 21.914], [7.91, 0.546, 22.202], [4.412, 9.605, 23.727], [7.909, 9.606, 23.728], [0.912, 9.61, 23.732], [4.326, 4.853, 18.534], [0.4, 1.688, 11.129], [9.536, 5.941, 18.147], [9.974, 8.353, 17.531], [6.219, 4.384, 15.213], [0.698, 10.112, 18.371], [4.673, 7.1, 12.244], [2.917, 3.678, 10.033], [3.627, 8.479, 17.025], [9.336, 1.39, 14.585], [7.786, 3.384, 19.578], [7.868, 10.174, 18.47], [4.943, 0.055, 14.109], [1.94, 8.866, 14.192], [2.789, 1.265, 16.0], [5.244, 2.657, 12.385], [9.57, 2.192, 16.564], [9.963, 7.009, 14.111], [1.138, 6.038, 10.915], [2.207, 4.025, 16.012], [6.111, 5.971, 18.174], [4.699, 0.557, 15.977], [2.597, 6.389, 18.069], [4.467, 4.757, 14.623], [6.318, 8.952, 18.003]]}, "structure_after_r2SCAN": {"cell_angstrom": [10.5, 10.5, 29.0], "elements": "Si Si Si O O Si O Si O O O O O Si O Si O Si O O O Si O O Si O O O O O Si Si Si O Si Si O Si O O O O Si O Si O O O O O Si Si O O O Si Si O O O Si O O Si O O O O O O O O O O Hf O Hf Hf Hf O O Hf O O O O O O Hf Hf O Hf Hf O O Hf Hf O O Hf Hf Hf O O O Hf O Hf O Hf Hf O O O O O Hf O O Hf O O O O O O O O O O Hf O O O O O Hf O O Hf O O O Hf Mg O O O Mg O Mg O O O Mg Mg Mg Mg Mg Mg O Mg Mg O O O Mg O", "tags": "011111111000010101011101111100100011001111100111110000000001000010010111211122221121122112212122121221212111221211121122111121211211222121222221111111111111111111111111", "positions_angstrom": [[6.223, 4.49, 6.636], [5.996, 4.327, 9.723], [7.922, 1.67, 13.332], [2.228, 2.065, 10.647], [5.56, 7.014, 14.456], [8.823, 6.71, 12.762], [1.081, 4.784, 9.451], [8.678, 4.094, 11.296], [9.511, 5.494, 11.74], [4.187, 0.811, 5.986], [7.568, 8.087, 6.088], [6.368, 3.982, 8.164], [7.666, 4.291, 5.888], [4.938, 8.068, 13.391], [9.73, 7.758, 7.569], [3.118, 0.925, 11.388], [4.166, 2.169, 8.18], [7.334, 9.378, 12.05], [9.373, 4.705, 7.823], [8.176, 2.979, 12.359], [2.323, 10.005, 11.386], [2.553, 7.433, 16.349], [4.89, 8.663, 6.441], [0.719, 2.657, 15.479], [6.782, 5.906, 14.697], [5.143, 5.694, 10.01], [7.418, 4.578, 10.462], [6.604, 9.474, 10.631], [3.679, 10.112, 8.279], [10.27, 10.38, 7.296], [6.932, 9.448, 9.058], [9.988, 9.17, 8.31], [6.169, 7.696, 6.896], [6.127, 0.39, 8.461], [4.346, 5.824, 11.456], [0.316, 1.763, 14.162], [9.416, 6.224, 5.539], [9.2, 7.764, 6.034], [9.639, 3.281, 10.182], [4.751, 4.773, 12.623], [3.715, 8.966, 13.883], [8.259, 8.051, 12.015], [0.973, 9.344, 10.63], [8.571, 9.499, 8.987], [10.389, 3.931, 8.835], [2.811, 5.478, 11.146], [8.012, 0.291, 12.47], [5.071, 3.222, 10.441], [0.817, 7.943, 11.4], [7.52, 3.255, 16.407], [9.216, 4.729, 6.193], [3.746, 9.859, 6.659], [6.428, 7.874, 8.52], [5.076, 3.48, 6.031], [2.205, 9.547, 6.119], [0.645, 10.102, 5.963], [0.906, 2.618, 6.294], [0.977, 9.071, 8.93], [0.717, 1.18, 5.491], [1.223, 0.433, 14.386], [3.995, 2.358, 6.56], [5.842, 6.102, 6.598], [2.51, 2.918, 6.168], [4.596, 0.791, 8.942], [4.462, 0.677, 10.504], [0.59, 2.769, 7.914], [10.373, 3.712, 5.617], [10.353, 10.458, 10.808], [10.183, 8.895, 5.268], [6.108, 9.237, 13.159], [3.792, 1.401, 12.777], [0.393, 2.491, 12.768], [9.31, 4.993, 21.688], [5.917, 1.337, 17.716], [7.509, 4.934, 17.838], [3.147, 6.097, 15.619], [0.561, 0.858, 21.981], [5.81, 8.766, 23.078], [2.306, 3.52, 23.08], [5.81, 10.24, 21.688], [3.983, 3.657, 19.684], [5.625, 2.658, 16.031], [5.81, 2.268, 21.495], [0.543, 1.116, 19.822], [4.028, 8.94, 19.394], [4.058, 2.223, 23.453], [0.56, 2.228, 23.453], [4.098, 1.095, 19.675], [5.771, 2.484, 19.414], [9.31, 3.522, 23.08], [2.311, 10.243, 21.694], [9.346, 7.782, 19.322], [5.807, 3.518, 23.079], [6.387, 1.83, 13.891], [0.56, 7.476, 23.453], [9.313, 8.771, 23.082], [4.319, 10.313, 17.811], [2.31, 2.27, 21.494], [9.25, 1.068, 17.79], [4.06, 0.856, 21.979], [4.058, 6.104, 21.973], [9.294, 2.373, 19.408], [5.813, 7.516, 21.491], [3.969, 6.39, 19.869], [7.556, 2.223, 23.451], [9.824, 7.106, 16.037], [5.422, 3.834, 17.676], [2.265, 2.35, 19.333], [7.561, 7.473, 23.446], [0.559, 6.109, 21.977], [5.994, 7.807, 19.303], [0.556, 4.67, 23.506], [9.465, 3.777, 17.874], [0.618, 3.572, 19.698], [3.63, 3.31, 15.317], [4.058, 4.664, 23.501], [0.493, 5.041, 18.33], [0.591, 6.38, 19.852], [9.316, 2.272, 21.496], [2.311, 8.768, 23.08], [7.543, 5.839, 13.254], [7.563, 6.404, 19.798], [1.26, 7.958, 15.497], [7.522, 1.196, 19.877], [7.558, 4.666, 23.502], [7.833, 6.266, 15.854], [9.312, 10.243, 21.693], [7.756, 8.918, 19.502], [2.275, 3.997, 17.783], [5.809, 4.99, 21.688], [2.347, 7.908, 19.535], [0.433, 5.469, 16.251], [4.061, 7.471, 23.446], [2.309, 7.52, 21.493], [9.32, 7.522, 21.494], [2.258, 0.986, 17.702], [7.559, 6.105, 21.975], [0.679, 8.921, 19.378], [2.307, 4.992, 21.691], [7.56, 0.854, 21.98], [4.062, 9.913, 23.505], [7.558, 9.915, 23.505], [0.562, 9.918, 23.51], [3.994, 5.143, 18.329], [0.307, 1.759, 11.032], [9.237, 6.248, 17.95], [9.66, 8.66, 17.314], [5.973, 4.567, 15.002], [0.372, 10.414, 18.14], [4.608, 7.328, 12.0], [2.862, 3.798, 10.058], [3.338, 8.766, 16.786], [9.116, 1.576, 14.462], [7.456, 3.671, 19.385], [7.534, 10.469, 18.268], [4.784, 0.223, 14.017], [1.735, 9.106, 13.945], [2.542, 1.538, 15.778], [5.138, 2.862, 12.424], [9.286, 2.49, 16.383], [9.751, 7.157, 13.956], [1.02, 6.135, 10.893], [1.912, 4.298, 15.814], [5.768, 6.27, 17.944], [4.418, 0.811, 15.806], [2.259, 6.691, 17.846], [4.212, 5.027, 14.48], [5.988, 9.234, 17.789]]}, "run_times": ["melt and quench of 2 cells with the learned potential PET-MAD, 64 runs (168 atoms): 2,048 to 5,435 s each on 4 vCPUs (AMD EPYC, Intel Xeon).", "r²SCAN relaxation, 128 runs (168 atoms): 111 to 1,016 s each on 16 vCPUs (AMD EPYC, Intel Xeon).", "HSE06 single point, 4 runs (168 atoms): 385 to 671 s each on 16 vCPUs (AMD EPYC, Intel Xeon)."]}